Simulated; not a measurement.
{"formula": "CaSnGeO5", "space_group": "C2/c", "property": "infrared spectrum", "method": {"name": "r²SCAN, from the harmonic vibrations at Γ and the Born charges", "program": "dft", "known_error": "In our tests of r²SCAN on 200 measured infrared and Raman lines of 41 crystals, half of the frequencies were within 1.6% and nine in ten within 7%, soft ones worst, but no intensity was compared with a measurement."}, "notes": ["By symmetry, the optical modes are 9Ag + 12Bg, seen in Raman spectra alone; and 11Au + 13Bu, seen in infrared spectra alone.", "Only a few kinds of bond are examined in naming a mode's motion, so it may also stretch others.", "The lines are at their harmonic, transverse frequencies. Stability away from Γ wasn't calculated. Intensities are areas, averaged over directions and for a mole of the formula as it's written. A relative one has the largest as 100, and is null where symmetry forbids the line. Brackets give the direction of the field that is absorbed. Only the main shares of the kinetic energy are given.", "The values leave out spin–orbit coupling.", "The remaining notes are on the crystal's structure and ground state.", "The gap in r²SCAN is typically 20 to 30% too narrow, by our tests."], "caution": "Some of these results are doubtful; see the notes after them.", "structure": {"cell": {"a": 6.788, "b": 9.097, "c": 7.264, "beta": 113.49}, "sites": [["Ca", "4e", 0, 0.3324, 0.25], ["Sn", "4a", 0, 0, 0], ["Ge", "4e", 0, 0.6807, 0.25], ["O", "4e", 0, 0.085, 0.25], ["O", "8f", 0.1132, 0.2098, 0.6179], ["O", "8f", 0.1796, 0.4417, 0.9232]], "relaxed_in": "r²SCAN", "starting_structure": "a calculated one from the Alexandria database"}, "values": {"infrared_active_lines": 24, "strongest_line_cm-1": 742, "its_intensity_km_per_mol": 850, "total_intensity_km_per_mol": 5219, "highest_polar_longitudinal_frequency_cm-1": 838, "lines": [{"frequency_cm-1": 47, "symmetry": "Bg", "relative_intensity": null, "raman_active": true, "kinetic_energy": "Ca 68%, O 29%"}, {"frequency_cm-1": 75, "symmetry": "Bu (⊥ b)", "relative_intensity": 15, "raman_active": false, "kinetic_energy": "Ca 79%, Sn 15%"}, {"frequency_cm-1": 114, "symmetry": "Bg", "relative_intensity": null, "raman_active": true, "kinetic_energy": "O 44%, Ge 31%, Ca 25%"}, {"frequency_cm-1": 128, "symmetry": "Bu (⊥ b)", "relative_intensity": 2, "raman_active": false, "kinetic_energy": "Sn 53%, O 31%"}, {"frequency_cm-1": 130, "symmetry": "Au (∥ b)", "relative_intensity": 0, "raman_active": false, "kinetic_energy": "Sn 56%, O 34%"}, {"frequency_cm-1": 138, "symmetry": "Ag", "relative_intensity": null, "raman_active": true, "kinetic_energy": "O 47%, Ge 36%, Ca 16%", "motion": "shifts GeO₄ groups"}, {"frequency_cm-1": 146, "symmetry": "Bg", "relative_intensity": null, "raman_active": true, "kinetic_energy": "O 69%, Ge 20%"}, {"frequency_cm-1": 175, "symmetry": "Bu (⊥ b)", "relative_intensity": 11, "raman_active": false, "kinetic_energy": "Sn 32%, Ge 30%, O 23%"}, {"frequency_cm-1": 188, "symmetry": "Bg", "relative_intensity": null, "raman_active": true, "kinetic_energy": "Ge 43%, O 36%, Ca 21%"}, {"frequency_cm-1": 207, "symmetry": "Bu (⊥ b)", "relative_intensity": 20, "raman_active": false, "kinetic_energy": "O 49%, Sn 29%"}, {"frequency_cm-1": 218, "symmetry": "Bu (⊥ b)", "relative_intensity": 9, "raman_active": false, "kinetic_energy": "O 49%, Ca 38%"}, {"frequency_cm-1": 227, "symmetry": "Au (∥ b)", "relative_intensity": 0, "raman_active": false, "kinetic_energy": "Sn 56%, Ca 24%, O 18%"}, {"frequency_cm-1": 230, "symmetry": "Bg", "relative_intensity": null, "raman_active": true, "kinetic_energy": "Ca 64%, Ge 20%, O 15%"}, {"frequency_cm-1": 233, "symmetry": "Au (∥ b)", "relative_intensity": 29, "raman_active": false, "kinetic_energy": "O 63%, Sn 35%"}, {"frequency_cm-1": 248, "symmetry": "Bu (⊥ b)", "relative_intensity": 5, "raman_active": false, "kinetic_energy": "O 47%, Sn 23%, Ge 22%"}, {"frequency_cm-1": 251, "symmetry": "Ag", "relative_intensity": null, "raman_active": true, "kinetic_energy": "O 46%, Ge 27%, Ca 27%"}, {"frequency_cm-1": 264, "symmetry": "Bg", "relative_intensity": null, "raman_active": true, "kinetic_energy": "O 75%, Ge 23%"}, {"frequency_cm-1": 264, "symmetry": "Bu (⊥ b)", "relative_intensity": 42, "raman_active": false, "kinetic_energy": "O 58%, Sn 37%"}, {"frequency_cm-1": 268, "symmetry": "Au (∥ b)", "relative_intensity": 3, "raman_active": false, "kinetic_energy": "Ge 35%, O 33%, Sn 32%"}, {"frequency_cm-1": 269, "symmetry": "Ag", "relative_intensity": null, "raman_active": true, "kinetic_energy": "Ca 50%, O 48%"}, {"frequency_cm-1": 295, "symmetry": "Bu (⊥ b)", "relative_intensity": 37, "raman_active": false, "kinetic_energy": "O 76%"}, {"frequency_cm-1": 298, "symmetry": "Au (∥ b)", "relative_intensity": 20, "raman_active": false, "kinetic_energy": "Ca 48%, Sn 33%, O 19%"}, {"frequency_cm-1": 314, "symmetry": "Ag", "relative_intensity": null, "raman_active": true, "kinetic_energy": "O 98%", "motion": "bends GeO₄ groups"}, {"frequency_cm-1": 328, "symmetry": "Bg", "relative_intensity": null, "raman_active": true, "kinetic_energy": "O 92%", "motion": "turns GeO₄ groups"}, {"frequency_cm-1": 369, "symmetry": "Au (∥ b)", "relative_intensity": 26, "raman_active": false, "kinetic_energy": "O 88%", "motion": "bends GeO₄ groups"}, {"frequency_cm-1": 392, "symmetry": "Bu (⊥ b)", "relative_intensity": 21, "raman_active": false, "kinetic_energy": "O 73%, Ge 15%"}, {"frequency_cm-1": 413, "symmetry": "Ag", "relative_intensity": null, "raman_active": true, "kinetic_energy": "O 93%", "motion": "bends GeO₄ groups"}, {"frequency_cm-1": 416, "symmetry": "Au (∥ b)", "relative_intensity": 24, "raman_active": false, "kinetic_energy": "O 62%, Sn 23%", "motion": "bends GeO₄ groups"}, {"frequency_cm-1": 430, "symmetry": "Bg", "relative_intensity": null, "raman_active": true, "kinetic_energy": "O 79%, Ge 17%", "motion": "bends GeO₄ groups"}, {"frequency_cm-1": 431, "symmetry": "Au (∥ b)", "relative_intensity": 19, "raman_active": false, "kinetic_energy": "O 86%", "motion": "bends GeO₄ groups"}, {"frequency_cm-1": 435, "symmetry": "Ag", "relative_intensity": null, "raman_active": true, "kinetic_energy": "O 89%", "motion": "bends GeO₄ groups"}, {"frequency_cm-1": 458, "symmetry": "Bu (⊥ b)", "relative_intensity": 35, "raman_active": false, "kinetic_energy": "O 72%, Ge 17%", "motion": "bends GeO₄ groups"}, {"frequency_cm-1": 469, "symmetry": "Bg", "relative_intensity": null, "raman_active": true, "kinetic_energy": "O 90%", "motion": "bends GeO₄ groups"}, {"frequency_cm-1": 509, "symmetry": "Ag", "relative_intensity": null, "raman_active": true, "kinetic_energy": "O 93%"}, {"frequency_cm-1": 527, "symmetry": "Au (∥ b)", "relative_intensity": 25, "raman_active": false, "kinetic_energy": "O 87%"}, {"frequency_cm-1": 669, "symmetry": "Bg", "relative_intensity": null, "raman_active": true, "kinetic_energy": "O 93%", "motion": "stretches Sn–O"}, {"frequency_cm-1": 704, "symmetry": "Bg", "relative_intensity": null, "raman_active": true, "kinetic_energy": "O 86%", "motion": "stretches Ge–O antisymmetrically"}, {"frequency_cm-1": 706, "symmetry": "Bu (⊥ b)", "relative_intensity": 88, "raman_active": false, "kinetic_energy": "O 86%", "motion": "stretches Ge–O antisymmetrically"}, {"frequency_cm-1": 730, "symmetry": "Ag", "relative_intensity": null, "raman_active": true, "kinetic_energy": "O 85%", "motion": "stretches Ge–O antisymmetrically"}, {"frequency_cm-1": 734, "symmetry": "Au (∥ b)", "relative_intensity": 76, "raman_active": false, "kinetic_energy": "O 86%", "motion": "stretches Ge–O antisymmetrically"}, {"frequency_cm-1": 742, "symmetry": "Bu (⊥ b)", "relative_intensity": 100, "raman_active": false, "kinetic_energy": "O 88%", "motion": "stretches Ge–O antisymmetrically"}, {"frequency_cm-1": 785, "symmetry": "Bu (⊥ b)", "relative_intensity": 5, "raman_active": false, "kinetic_energy": "O 90%", "motion": "stretches Sn–O"}, {"frequency_cm-1": 812, "symmetry": "Au (∥ b)", "relative_intensity": 2, "raman_active": false, "kinetic_energy": "O 98%", "motion": "stretches Ge–O symmetrically"}, {"frequency_cm-1": 814, "symmetry": "Ag", "relative_intensity": null, "raman_active": true, "kinetic_energy": "O 100%", "motion": "stretches Ge–O symmetrically"}, {"frequency_cm-1": 841, "symmetry": "Bg", "relative_intensity": null, "raman_active": true, "kinetic_energy": "O 92%", "motion": "stretches Ge–O antisymmetrically"}]}, "ground_state": {"method": "r²SCAN", "program": "dft", "energy_above_hull_meV_per_atom": 0, "magnetic_order": "none"}, "notes_on_the_results": {"notes": ["The second strongest line, at 706 cm⁻¹, is 88% as strong as the strongest, so a small error could make them change places.", "The Born charges, as means over directions and each element's atoms, are 2.49 for Ca, 4.19 for Sn, 3.25 for Ge and −1.98 for O. A line's dipole needn't follow from the mean Born charges, since their principal values run from −2.86 to −1.38 for O."]}, "run_times": {"this_property": ["r²SCAN DFPT Γ-point phonons, permittivity and Born charges with their ground state (16 atoms, 48 k-points, further k-points of its own for the field's response): 38 s on 16 vCPUs (AMD EPYC)."]}}